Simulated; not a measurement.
{"material": "amorphous Nb₅₀Ti₅₀ oxide", "nominal_atomic_percent": {"Nb": 15.38, "O": 69.23, "Ti": 15.38}, "how_its_cells_were_made": "The learned potential PET-MAD-S 1.6 cooled 6 melts of about 104 atoms (starting temperature 3200 to 3800 K) at 69 to 83 K/ps, with its pressure corrected to DFT's, to 45% of their starting temperature, and then to 300 K in a few ps. VASP, in r²SCAN+rVV10 without spin, then relaxed each glass's atoms and volume at 0 K. Springs kept the hot anions from pairing. So fast a quench leaves more disorder than a real glass has, and the composition may really crystallise or unmix.", "cell": "Number 2 of 6. One cell's values scatter about the glass's.", "atoms_in_the_cell": {"Nb": 16, "O": 72, "Ti": 16}, "structure": {"method": "A learned potential's quench, last relaxed in r²SCAN+rVV10 by our DFT code.", "cubic_cell_side_angstrom": 10.799, "positions_angstrom": {"Nb": [[8.72, 2.55, 1.29], [4.05, 4.97, 3.27], [5.54, 3.19, 0.86], [6.44, 8.64, 5.96], [7.37, 10.3, 2.81], [2.01, 7.08, 0.84], [3.49, 0.06, 0.79], [2.4, 4.03, 7.87], [7.26, 8.72, 0.09], [10.69, 10.22, 0.31], [4.19, 8.28, 8.92], [0.54, 2.69, 10.08], [8.59, 4.33, 6.95], [2.02, 9.38, 5.75], [5.12, 0.59, 7.35], [1.5, 6.4, 4.45]], "O": [[9.72, 3.73, 10.71], [10.0, 1.34, 0.15], [2.53, 8.32, 7.48], [4.88, 7.01, 2.96], [6.74, 10.56, 6.28], [9.29, 0.85, 5.95], [2.53, 3.75, 3.95], [5.73, 4.25, 10.04], [0.27, 5.02, 3.9], [8.68, 0.27, 8.66], [5.9, 0.65, 9.04], [3.54, 10.13, 5.15], [6.58, 2.06, 7.33], [3.97, 9.42, 1.9], [4.94, 9.39, 7.5], [9.57, 6.13, 0.96], [5.94, 9.55, 3.87], [0.41, 9.93, 4.73], [5.26, 4.35, 4.47], [3.25, 5.97, 4.8], [2.44, 3.06, 9.44], [7.04, 1.02, 3.97], [4.7, 1.44, 0.48], [9.07, 9.81, 3.65], [2.86, 0.94, 2.32], [3.46, 7.37, 10.58], [0.65, 2.04, 3.88], [6.78, 10.56, 1.09], [2.39, 8.25, 4.05], [10.36, 7.32, 3.55], [1.73, 0.76, 10.66], [10.67, 6.95, 8.7], [3.82, 3.38, 1.94], [4.15, 3.98, 7.27], [7.52, 3.36, 5.54], [5.08, 6.7, 8.63], [1.05, 8.65, 0.84], [2.32, 6.12, 2.48], [3.34, 0.86, 7.88], [1.07, 5.83, 10.76], [1.14, 10.56, 7.01], [9.19, 6.11, 6.62], [7.1, 7.64, 7.4], [4.94, 7.82, 5.37], [6.64, 4.78, 7.39], [0.74, 7.68, 5.81], [7.33, 2.35, 10.64], [3.17, 9.86, 9.81], [0.29, 9.84, 9.3], [6.75, 6.77, 0.15], [5.63, 8.97, 10.02], [7.97, 8.05, 4.98], [4.97, 1.85, 5.74], [7.24, 8.31, 2.05], [9.39, 3.82, 2.43], [6.88, 2.94, 2.08], [2.51, 5.89, 8.45], [5.4, 5.04, 1.71], [1.18, 3.07, 1.1], [1.73, 2.82, 6.55], [0.33, 4.24, 8.84], [8.68, 3.02, 8.29], [9.07, 9.58, 0.76], [0.4, 1.46, 8.58], [7.78, 5.85, 3.09], [8.96, 1.12, 2.49], [8.41, 8.32, 9.5], [9.99, 3.57, 5.91], [8.43, 5.67, 9.02], [1.3, 5.32, 6.28], [0.51, 10.77, 2.12], [9.57, 9.02, 6.91]], "Ti": [[7.54, 1.42, 5.61], [2.11, 2.57, 2.53], [8.91, 7.52, 7.89], [1.28, 6.79, 7.54], [4.26, 8.67, 3.7], [6.5, 6.56, 2.04], [5.56, 3.52, 6.14], [10.01, 0.03, 7.46], [9.54, 5.67, 2.71], [9.75, 8.47, 4.82], [6.48, 5.59, 9.09], [10.48, 0.43, 3.55], [7.54, 1.65, 8.95], [1.89, 0.16, 8.8], [10.1, 5.48, 10.05], [0.8, 3.48, 5.14]]}}, "density": {"method": "The volume that VASP's r²SCAN+rVV10 gave after the learned potential's quench.", "known_error": "It was 4% from the measured density (root mean square) in 45 oxide glasses and dense films.", "g_per_cm3": 4.49}, "thermal_conductivity": {"method": "Calculated by the harmonic theory of Allen and Feldman, in r²SCAN+rVV10 without spin, by our plane-wave PAW DFT code. That relaxed the cell's atoms again at its volume, to 0.003 eV/Å, and found its force constants by perturbation theory, at 500 eV and Γ. They were interpolated to 4×4×4 wavevectors, with the long-ranged forces of the Born charges. A mode's diffusivity sums its couplings to the others by the heat flux, and we gave that sum's delta function a Gaussian's standard deviation of 1.1 meV, which is four spacings of the lower half of the modes. The modes have Bose–Einstein statistics, and the structure is frozen at every temperature. Anharmonicity, the long free paths of sound waves, any electrons' heat and a film's interfaces are left out.", "known_error": "It usually reads low, and it failed its check on films. For about 55 bulk oxide glasses at room temperature, it gave a median 0.8 of the measured value, and 0.65 to 1.1 for eight in ten. About a quarter of those were measured as diffusivities, which we multiplied by our own heat capacities. For 19 oxide and nitride films the median was 0.8 too, but that range was 0.5 to 1.6, and it predicted the changes between one laboratory's films no better than assuming none. In–Zn and In–Ga–Zn oxides read 0.45 to 0.75, and no oxide of Hf or Zr could be checked. Other temperatures are nearly unchecked, and the cold values can be much lower still, as Si₃N₄'s was at 100 K.", "at_300_k_w_per_m_k": 1.01, "along_x_y_and_z_at_300_k_w_per_m_k": [1.09, 0.98, 0.962], "by_temperature_w_per_m_k": {"100 K": 0.467, "150 K": 0.674, "200 K": 0.824, "250 K": 0.933, "300 K": 1.01, "400 K": 1.11, "500 K": 1.17, "600 K": 1.21}}, "dielectric_response": {"method": "Perturbation theory in r²SCAN+rVV10 by our DFT code, on a shifted 2×2×2 mesh, with the ions' part from the harmonic modes at Γ. One soft mode can dominate that part in a cell.", "known_error": "These weren't themselves checked against measurements. In 356 oxide cells both constants were a median 2% above those of a method in VASP, whose static constant erred by about 25% against measured oxides. That one was 1.6 to 1.8 times too high for five of nine films with much La or Zr, and only 0.4 to 0.6 of the four highest measured constants, those of Nb₂O₅, SrTa₂O₆, LaLuO₃ and a bismuth borate.", "electronic_dielectric_constant": 5.43, "static_dielectric_constant": 31.2, "mean_born_charges_e": {"Nb": 6.37, "O": -2.63, "Ti": 5.47}}, "run_times": ["r²SCAN+rVV10 relaxation, perturbation theory with a field and Allen–Feldman sums in our DFT code (104 atoms): 572 s on 16 vCPUs (AMD EPYC)."]}